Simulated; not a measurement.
{"formula": "Rb4U3S10", "space_group": "Cmmm", "property": "relaxed structure and formation energy", "method": {"name": "r²SCAN+rVV10", "program": "dft", "known_error": "On compounds of Pa to Cm in our tests, with or without rVV10, it missed over 50 measured formation enthalpies by 0.07 to 0.08 eV per atom and 147 volumes by 2.2% on average. Its competing phases and elements may have used any of our builds. Put on one zero, their energies agreed within 0.13 meV per atom in nine of ten, but about one magnetic run in fifty ended in another state."}, "notes": ["A learned potential took the relaxation's first steps, and DFT finished it. No distortion of lower symmetry was looked for, except any that an order of spins or orbitals brings, so the crystal may be unstable against one.", "In our tests the cohesive energies of Th to Cm missed by up to 1 eV per atom.", "A label such as Rb1 counts that element's sites, in the structure's order.", "The formation energy is relative to bcc Rb, α-U and orthorhombic S₈.", "A partly filled 5f shell has several states in r²SCAN, and a calculation can end in one that is up to 0.1 eV per atom above the lowest, with another gap and another ranking of the magnetic orders. An order of the 5f electrons can distort a crystal far more here than it really does: in our tests it strained a cubic one by 3.5%.", "The moments on uranium are the spins alone, without the orbital moment, which opposes the spin and is usually as large or larger. The real moments on uranium, and their order, may be quite different, or they may vanish.", "Uranium has no stable isotope, so this crystal is radioactive.", "r²SCAN+rVV10 can choose the wrong magnetic order, or give one to a crystal that really has none."], "caution": "Some of these results are doubtful; see the notes after them.", "structure": {"cell": {"a": 7.326, "b": 36.989, "c": 7.327}, "sites": [["Rb", "4i", 0, 0.2968, 0], ["Rb", "4i", 0, 0.431, 0], ["Rb", "4j", 0, 0.069, 0.5], ["Rb", "4j", 0, 0.2031, 0.5], ["U", "2a", 0, 0, 0], ["U", "2c", 0.5, 0, 0.5], ["U", "4i", 0, 0.1401, 0], ["U", "4j", 0, 0.3592, 0.5], ["S", "4i", 0, 0.0704, 0], ["S", "4i", 0, 0.2059, 0], ["S", "4j", 0, 0.2928, 0.5], ["S", "4j", 0, 0.4301, 0.5], ["S", "8o", 0.2495, 0, 0.2495], ["S", "16r", 0.2464, 0.1381, 0.2462]], "relaxed_in": "r²SCAN+rVV10", "before_relaxation": {"source": "a calculated one from the Alexandria database", "space_group": "I4/mmm", "cell": {"a": 5.219, "c": 37.508}, "sites": [["Rb", "4e", 0, 0, 0.2966], ["Rb", "4e", 0, 0, 0.4309], ["U", "2a", 0, 0, 0], ["U", "4e", 0, 0, 0.1396], ["S", "4c", 0, 0.5, 0], ["S", "4e", 0, 0, 0.0693], ["S", "4e", 0, 0, 0.205], ["S", "8g", 0, 0.5, 0.1376]]}}, "values": {"formation_energy_eV_per_atom": -1.566, "cohesive_energy_eV_per_atom": 4.63, "band_gap_eV": 0.7, "gap_is_direct": false, "least_direct_gap_eV": 0.72, "density_g_per_cm3": 4.6, "volume_Å3_per_atom": 29.2, "magnetic_order": "ferrimagnetic", "kind_of_order_is_decided_in_this_method": false, "net_moment_μB_per_formula_unit": 1.0, "dimensions_of_bonding": 3, "is_polar": false, "nearest_neighbours_Å": {"U–S": 2.43, "Rb–S": 3.32}, "neighbours": {"Rb1 and Rb4": "9 S at 3.32 to 3.67 Å", "Rb2 and Rb3": "12 S at 3.64 to 3.66 Å [RbS₁₂ cuboctahedron]", "U1, U2 and U4": "6 S at 2.46 to 2.63 Å [US₆ octahedron]", "U3": "6 S (1 at 2.43, 4 at 2.55 and 1 at 2.58 Å) [US₆ octahedron]", "S1, S4, S5 and S6": "2 U at 2.55 to 2.63 Å (176 to 180° apart) and 4 Rb at 3.54 to 3.66 Å", "S2 and S3": "1 U at 2.43 to 2.46 Å and 5 Rb at 3.32 to 3.67 Å"}}, "notes_on_the_results": {"notes": ["The crystal's structure is within 0.1 Å of space group I4/mmm.", "The crystal's relaxation began in space group I4/mmm with 17 atoms in the primitive cell, and didn't keep that symmetry.", "Through their 6 S, U1 and U2 each share corners with 6 U (U–S–U 180°). Through their 6 S, U3 and U4 each share corners with 5 U (U–S–U 176 to 180°). That count leaves out Rb.", "No energy above the hull was calculated in this method.", "The magnetic order is undecided, since the lowest states are too close to rank with confidence.", "The band gap runs from the top of the valence bands at the zone-boundary point k = (0, 1, 0) in the majority spin to the bottom of the conduction bands at the zone-boundary point k = (0, 1, 0) in the other. The least direct gap within one spin lies at Γ. r²SCAN puts the filled 5f levels of uranium too high and the empty ones too low, so the real gap may be much wider than r²SCAN's. Here k is in the reciprocal axes of the conventional cell.", "The f electrons can settle in several states here, and a plain start needn't reach the lowest. So after a first relaxation and search of the magnetic orders, the DFT code searched for it, on coarse settings and with no symmetry imposed. The r²SCAN+rVV10 structure and order were then found again, starting from that search's orbitals. A lower state may still exist, as in a larger cell. Each search of the orbitals was also tried with a negligible U, of 10⁻⁶ eV, which can change where it ends. The crystal isn't compared with competing phases, since their orbitals weren't searched in that way. The ground state wasn't run with spin–orbit coupling, since such a run can't be started from chosen orbitals here."]}, "run_times": {"relaxation_and_ground_state": ["The learned potential PET-OMat, first guess at the structure, which DFT may not use (17 atoms): 12 s on 4 vCPUs (AMD EPYC).", "r²SCAN+rVV10 single point, 17 runs: from 3.4 min (34 atoms, 20 k-points, spin-polarised, light settings) to 52 min (34 atoms, 48 k-points, spin-polarised) on 4 vCPUs (Intel Xeon), summing to 3.5 h.", "r²SCAN+rVV10 single point, 25 runs (spin-polarised): from 27 s (17 atoms, 81 k-points, light settings) to 16 min (68 atoms, 24 k-points, light settings) on 16 vCPUs, summing to 1.9 h.", "r²SCAN+rVV10 single point, 2 runs (34 atoms, spin-polarised): 6.0 min (20 k-points) and 7.2 min (24 k-points) on 8 vCPUs (Intel Xeon).", "r²SCAN+rVV10 relaxation, 2 runs (spin-polarised, 5 steps): 2.2 min (17 atoms, 81 k-points) and 9.0 min (34 atoms, 20 k-points) on 16 vCPUs (Intel Xeon).", "r²SCAN+rVV10 single point, 3 runs (34 atoms, spin-polarised, light settings): from 37 s (50 k-points) to 70 s (100 k-points) on 16 vCPUs (Intel Xeon), summing to 2.5 min.", "r²SCAN+rVV10 search for the lowest filling of the orbitals, 2 runs (34 atoms, 6 k-points, spin-polarised, light settings): 4.2 to 5.5 min each on 8 vCPUs (Intel Xeon).", "r²SCAN+rVV10 search for the lowest filling of the orbitals, 4 runs (34 atoms, 6 k-points, spin-polarised, light settings): 7.9 to 16 min each on 4 vCPUs (Intel Xeon), summing to 45 min.", "r²SCAN+rVV10 single point with band energies (34 atoms, 48 k-points, bands at 43 k-points, spin-polarised): 4.9 min on 16 vCPUs (Intel Xeon).", "r²SCAN+rVV10 single point with band energies (34 atoms, 48 k-points, bands at 8 k-points, spin-polarised): 35 min on 4 vCPUs (Intel Xeon).", "Together these used 58 vCPU-hours."]}}